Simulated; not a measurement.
{"formula": "Ti6AgBi2", "space_group": "P-62m", "property": "magnetic moments under pressure", "method": {"name": "r²SCAN, from cells of slightly less and more volume with the shape and atoms relaxed, at 0 K", "program": "dft", "known_error": "In our tests of r²SCAN on three strongly magnetic metals, the net moment's fall with pressure was within 12% of the measured one in two of them, but three times too small in YFe₂, and in 29 crystals whose d ln m/d ln V was 1 or more, another meta-GGA found no magnetic order in half, and typically differed by a factor of two in the rest."}, "notes": ["The values leave out spin–orbit coupling."], "caution": "The crystal's structure or ground state is in some doubt; see the notes after the results.", "values": {"log_moment_slope_with_log_volume": 8.28, "hydrostatic_bulk_modulus_GPa": 102}, "structure": {"cell": {"a": 7.401, "c": 3.657}, "sites": [["Ti", "3f", 0.3956, 0, 0], ["Ti", "3g", 0.752, 0, 0.5], ["Ag", "1a", 0, 0, 0], ["Bi", "2d", "1/3", "2/3", 0.5]], "relaxed_in": "r²SCAN", "starting_structure": "a guess, made by putting other elements into a known structure and scaling its cell"}, "ground_state": {"method": "r²SCAN", "program": "dft", "energy_above_hull_meV_per_atom": 143, "magnetic_order": "antiferromagnetic", "kind_of_order_is_decided_in_this_method": false}, "notes_on_the_results": {"notes": ["With 2% less and more volume (steps of 0.02 in ln V), and the shape and atoms relaxed, in the same magnetic order, the pressure changes by +2.14 and −1.93 GPa, which is a bulk modulus of 102 GPa. Each 1% of volume changes a by 0.23% and c by 0.54%.", "The integral of the spin density's size, which is 0.27 μB per atom, changes by −16.92% when squeezed and by +16.20% when stretched, so d ln m/d ln V is 8.28.", "The remaining notes are on the crystal's structure and ground state.", "The magnetic order is undecided, since the lowest states are too close to rank with confidence. DFT often gives a metal weak moments that the real one lacks, so this one's may not be real."]}, "run_times": {"this_property": ["r²SCAN relaxation in a fixed cell, 6 runs (18 atoms, 264 k-points, spin-polarised): from 65 s (2 steps) to 3.0 min (4 steps) on 16 vCPUs, summing to 11 min."]}}